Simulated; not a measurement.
{"formula": "MnSe3O9", "space_group": "Cc", "property": "altermagnetism and spin splitting", "method": {"name": "r²SCAN+U (U = 1.7 eV on Mn)", "program": "dft", "known_error": "Its classing of a given order agreed with a second analysis for all 137 antiferromagnets in our tests, so it is as sure as the calculated order and structure."}, "notes": ["The remaining notes are on the crystal's structure and ground state.", "In our tests on oxides of divalent Mn or Ni, the gap in r²SCAN with a U was mostly too narrow, by up to 1.8 eV.", "r²SCAN+U can choose the wrong magnetic order, or give one to a crystal that really has none."], "caution": "Some of these results are doubtful; see the notes after them.", "structure": {"cell": {"a": 13.895, "b": 7.491, "c": 9.715, "beta": 125.8}, "sites": [["Mn", "4a", 0, 0.1983, 0], ["Se", "4a", 0.1374, 0.4302, 0.8209], ["Se", "4a", 0.2675, 0.0062, 0.7844], ["Se", "4a", 0.3542, 0.3526, 0.7009], ["O", "4a", 0.0486, 0.3294, 0.8536], ["O", "4a", 0.0577, 0.4294, 0.1656], ["O", "4a", 0.1357, -0.0028, 0.1055], ["O", "4a", 0.2138, 0.3748, 0.537], ["O", "4a", 0.2773, 0.1175, 0.9327], ["O", "4a", 0.3263, 0.1913, 0.3306], ["O", "4a", 0.3645, 0.1211, 0.7422], ["O", "4a", 0.383, 0.4584, 0.8662], ["O", "4a", 0.4528, 0.3901, 0.6667]], "relaxed_in": "r²SCAN+U (U = 1.7 eV on Mn)", "starting_structure": "a calculated one from the Alexandria database"}, "values": {"is_altermagnet": false, "largest_spin_moment_within_a_sphere_μB": 4.24, "best_other_order_less_best_altermagnet_meV_per_magnetic_atom": -0.3}, "ground_state": {"method": "r²SCAN+U", "program": "dft", "energy_above_hull_meV_per_atom": 116, "magnetic_order": "antiferromagnetic"}, "notes_on_the_results": {"notes": ["In the calculated order, spins are parallel out to 5.69 Å, and opposed in half of the Mn–Mn pairs at 5.74 Å and in all at 6.64 Å. The real crystal's pattern can be another.", "It isn't an altermagnet, since a translation takes one spin's atoms to the other's, which makes the two spins' bands the same at every k-point. Of the orders that were searched, the best altermagnet lies within 0.5 meV per Mn of it, which is too close to rank. That compares the best order of each sort on the structure and k-points of the search's rougher runs, and so leaves out what each gains by relaxing."]}}